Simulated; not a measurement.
{"formula": "W5Sb4", "space_group": "I4/m", "property": "relaxed structure and formation energy", "method": {"name": "r²SCAN", "program": "our DFT code", "known_error": "On compounds other than oxides and halides in our tests, it missed measured formation enthalpies by 0.06 eV per atom and volumes by 1.6% on average. Its competing phases and elements may have used any of our builds. Put on one zero, their energies agreed within 0.13 meV per atom in nine of ten, but about one magnetic run in fifty ended in another state."}, "notes": ["DFT took every step of the relaxation. No distortion of lower symmetry was looked for, except any that an order of spins or orbitals brings, so the crystal may be unstable against one.", "The values with spin–orbit coupling rest on a further run, with no atom moved. All the others leave it out. In our tests on six compounds, our DFT code and VASP differed by 0.01 eV per atom on average in the coupling's effect on the formation energy.", "The hull is built from a list of measured and predicted phases of these elements, in the same method. Most of those were relaxed by a learned potential and then loosely by DFT, which in a few left the potential's cell as it was.", "In our tests the cohesive energies of 22 transition metals missed by 0.4 eV per atom on average, and a compound carries its elements' errors in proportion.", "The states at the Fermi level are averaged over about 0.1 eV.", "A label such as W1 counts that element's sites, in the structure's order.", "The formation energy is relative to bcc W and rhombohedral Sb.", "Our list of phases has no other structure of this formula, so none was compared."], "caution": "Some of these results are doubtful; see the notes after them.", "structure": {"cell": {"a": 10.124, "c": 3.504}, "sites": [["W", "2a", 0, 0, 0], ["W", "8h", 0.3123, 0.3898, 0], ["Sb", "8h", 0.0644, 0.292, 0]], "relaxed_in": "r²SCAN", "before_relaxation": {"source": "a guess, made by putting other elements into a known structure and scaling its cell", "space_group": "I4/m", "cell": {"a": 10.655, "c": 3.645}, "sites": [["W", "2a", 0, 0, 0], ["W", "8h", 0.2985, 0.3794, 0], ["Sb", "8h", 0.0574, 0.2847, 0]]}}, "values": {"formation_energy_eV_per_atom": 0.382, "energy_above_hull_meV_per_atom": 382, "cohesive_energy_eV_per_atom": 5.18, "band_gap_eV": 0.0, "states_at_fermi_level_per_eV_per_atom": 0.52, "unenhanced_sommerfeld_coefficient_mJ_per_K2_per_mol_of_atoms": 1.24, "density_g_per_cm3": 13.0, "volume_Å3_per_atom": 19.95, "magnetic_order": "none", "formation_energy_with_spin_orbit_eV_per_atom": 0.403, "band_gap_with_spin_orbit_eV": 0.0, "states_at_fermi_level_with_spin_orbit_per_eV_per_atom": 0.57, "dimensions_of_bonding": 3, "is_polar": false, "nearest_neighbours_Å": {"W–Sb": 2.7, "W–W": 2.81}, "neighbours": {"W1": "10 W (8 at 2.81 and 2 at 3.50 Å) and 4 Sb at 3.03 Å", "W2": "5 Sb (3 at 2.70 and 2 at 2.83 Å) and 8 W (4 at 2.81 to 3.12 and 4 at 3.50 to 3.56 Å)", "Sb": "6 W (3 at 2.70, 2 at 2.83 and 1 at 3.03 Å)"}, "shortest_distances_of_other_pairs_Å": {"Sb–Sb": 3.5}, "lowest_mixture_of_other_formulas": [{"formula": "W", "share_of_atoms": 0.556}, {"formula": "Sb", "share_of_atoms": 0.444}], "energy_above_that_mixture_meV_per_atom": 382, "lower_form_from_a_second_start": {"space_group": "I4/m", "cell": {"a": 9.712, "c": 4.106}, "sites": [["W", "2a", 0, 0, 0], ["W", "8h", 0.3339, 0.4043, 0], ["Sb", "8h", 0.068, 0.2873, 0]]}}, "notes_on_the_results": {"notes": ["Started from a learned potential's guess instead, DFT relaxes the crystal into another form, with space group I4/m and 21.52 Å³ per atom, which is 45 meV per atom lower, and which the energy above the hull doesn't count.", "Neighbours in that form: W1 has 8 W at 2.77 Å and 4 Sb at 2.87 Å [cuboctahedron]. W2 has 4 W (2 at 2.63 and 2 at 2.77 Å) and 5 Sb (1 at 2.82, 2 at 2.85 and 2 at 2.93 Å). Sb has 6 W at 2.82 to 2.93 Å. The shortest Sb–Sb distance is 3.69 Å.", "The other values and the later notes are of the crystal, and not of that form.", "No lower state came from starting with parallel or opposed spins."]}, "run_times": {"relaxation_and_ground_state": ["The learned potential PET-MAD, first guess at the structure, which DFT may not use (9 atoms): 12 s on 4 vCPUs (AMD EPYC).", "Our DFT code, r²SCAN single point, 17 runs (9 atoms): from 8 s (192 k-points, light settings) to 29 s (160 k-points, spin-polarised, light settings) on 4 vCPUs, summing to 4.6 min.", "Our DFT code, r²SCAN single point, 7 runs: from 6 s (9 atoms, 648 k-points) to 23 s (18 atoms, 96 k-points, spin-polarised, light settings) on 16 vCPUs, summing to 1.7 min.", "Our DFT code, r²SCAN relaxation, 3 runs (9 atoms): from 10 s (192 k-points, 4 steps) to 17 s (324 k-points, 14 steps) on 16 vCPUs, summing to 38 s.", "Our DFT code, r²SCAN relaxation (9 atoms, 81 k-points, 7 steps): 14 s on 4 vCPUs (Intel Xeon).", "Our DFT code, r²SCAN single point with band energies (9 atoms, 324 k-points, bands at 180 k-points): 7 s on 16 vCPUs (AMD EPYC).", "Our DFT code, r²SCAN single point with density of states (9 atoms, 135 k-points, 1,080-point k-mesh for the density of states): 5 s on 16 vCPUs (AMD EPYC).", "Our DFT code, r²SCAN+SOC single point with density of states (9 atoms, 135 k-points, 1,080-point k-mesh for the density of states): 16 s on 16 vCPUs (AMD EPYC).", "Together these used 66 vCPU-minutes."]}}